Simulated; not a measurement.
{"material": "amorphous Al₂O₃", "defect": "Zr in place of Al", "method": "These results are calculated by density functional theory, in the hybrid HSE06 unless a key names another functional. The film is modelled by 6 periodic cells, with no surface, which were chosen from 8 for a low energy and a wide gap. First the learned potential PET-MAD-S 1.6 quenched them from the melt at about 60 K/ps, with springs to keep hot anions from pairing. r²SCAN then aged each by keeping whichever of over 100 local disturbances lowered it, and r²SCAN+rVV10 relaxed it to zero stress. Plain r²SCAN then relaxed its atoms once more. Each site is a random Al atom of a cell. The film only relaxes about the defect, and isn't melted or annealed with it, so an impurity that was there during growth may be bonded otherwise. Our plane-wave PAW DFT code relaxed each charge at fixed volume and spin, first in r²SCAN (500 eV) from distorted starts and from the neighbouring charges' structures, and then in HSE06 (450 eV) from the best of those, at the k-point (¼, ¼, ¼), with Γ too for the band edges. Spin–orbit coupling and zero-point motion are left out. Charged cells have Kumagai and Oba's correction, and vertical levels that of Gake et al., both in our own code, with the film's dielectric constants from perturbation theory in r²SCAN, at Γ in one to three of its cells.", "known_error": "In our tests, mostly on vacancies, H and main-group guests in oxides and nitrides, a site's thermodynamic level in HSE06 moved by 0.05 eV in VASP at the same structures (root mean square), by 0.2 in a cell four times as large, and by 0.2 with 60% more starts, which moved a mean of six sites by 0.1. Most hardly moved, and a few by 1 eV or more. Those starts moved HSE06's vertical levels by 0.4 eV, and formation energies in both HSE06 and r²SCAN by 0.2, apart from two sites in Si₃N₄. Where we compared them, HSE06's gaps of such cells lay from about 1.5 eV under measured ones (SiO₂ and AlN) to about 1 over (Nb₂O₅), so whether a level near an edge is in a real film's gap isn't settled.", "check_against_measurements": "In HSE06, eleven vertical levels in amorphous oxides were 0.9 eV from measured absorption, photoemission and detrapping energies (root mean square), which misses our bar of 0.6, though an absorption also has the attraction that these leave out. The error in a change was 1.2 eV, against 2.1 for predicting none. HSE06's thermodynamic levels in two silicate glasses failed against redox potentials in melts: under 80% of pairs were in order, and changes were worse than predicting none. A melt compensates each charge and these cells don't, and the errors follow the defect's charge, by about 1 eV for each unit.", "definitions": "A level is the Fermi level at which two relaxed charges are equal in energy, whatever barrier lies between them. A vertical level keeps the atoms of its first charge, and has no attraction between electron and hole. Each method's edges are its own highest filled and lowest empty levels of the same cell with nothing added. They can be tail states, and they and the film's own traps can lie on the miscoordinated atoms that a fast quench leaves. U is the level at which a charge gains an electron less that at which it loses one. It is given only at sites where every carrier is on or beside the defect, and the spin on the Zr changes in both steps with no bond between anions made or broken, so its mean needn't be the difference of the mean levels. A carrier counts as spread if under about half of it lies in a sphere of 15 atoms' volume. So small a cell can't hold a shallow, hydrogen-like state. A state with no unpaired electron is spin-restricted. Each method has its own state of each charge, which is the lowest that it found, except that one with a spread carrier has to be 0.7 eV lower to count, and one with a carrier trapped elsewhere 0.5 eV. Charges that weren't tried can be lower, as the film itself can trap further carriers. A bond is any contact within 0.45 Å of the covalent radii's sum that no third atom bridges at over 80°. Formation energies have the Fermi level at the method's own valence edge, and exchange atoms with ω-Zr and fcc Al. They leave out what the glass itself gained, where undoing the defect shows a gain. If the Zr held all the change, its formal valence would be the charge plus 3. An atom's spin or share is that in its Voronoi cell.", "charges_tried": ["+1", "0", "−1"], "site": "6 of 6", "place_angstrom": [4.65, 4.14, 8.92], "bonds_of_the_Al_that_was_there_in_r2scan": "O at 1.82, O at 1.84, O at 1.84, O at 2.02, O at 2.03, O at 2.04 Å", "the_host_cells_atoms_by_number_of_bonds_in_r2scan": {"Al": {"4": 23, "5": 18, "6": 3}, "O": {"2": 2, "3": 60, "4": 4}}, "structure_before_relaxing_made_from_the_r2scan_host": {"lattice_angstrom": [[10.379, -0.126, -0.168], [-0.122, 10.994, 0.298], [-0.164, 0.294, 10.325]], "positions_angstrom": {"Al1": [9.37, 5.5, 9.98], "Al2": [6.24, 9.67, 0.53], "Al3": [5.31, 1.0, 8.33], "Al4": [2.15, 4.43, 6.67], "Al5": [9.16, 10.41, 7.39], "Al6": [10.15, 7.38, 1.06], "Al7": [6.72, 7.25, 6.27], "Al8": [5.57, 5.66, 3.26], "Al9": [0.75, 8.6, 6.04], "Al10": [1.83, 10.7, 7.97], "Al11": [3.55, 9.36, 9.43], "Al12": [1.16, 7.33, 8.89], "Al13": [2.05, 1.73, 5.33], "Al14": [7.47, 1.43, 6.8], "Al15": [10.28, 11.08, 3.56], "Al16": [8.65, 8.2, 3.78], "Al17": [3.04, 5.98, 4.01], "Al18": [3.95, 3.55, 1.84], "Al19": [4.0, 6.62, 7.93], "Al20": [2.92, 0.42, 2.65], "Al21": [7.67, 2.97, 0.29], "Al22": [0.22, 1.63, 0.87], "Al23": [8.01, 4.48, 5.14], "Al24": [8.55, 0.62, 9.44], "Al25": [1.61, 8.7, 3.57], "Al26": [1.1, 4.72, 2.21], "Al27": [7.91, 8.29, 9.04], "Al28": [9.87, 2.8, 3.22], "Al29": [7.86, 5.78, 2.03], "Al30": [0.35, 6.05, 4.68], "Al31": [4.38, 8.55, 2.34], "Al32": [7.7, 0.39, 2.15], "Al33": [0.78, 10.07, 10.88], "Al34": [10.03, 5.36, 7.37], "Al35": [4.69, 3.72, 5.64], "Al36": [6.99, 10.04, 4.84], "Al37": [2.98, 2.4, 10.17], "Al38": [3.97, 9.02, 6.15], "Al39": [5.11, 0.81, 4.88], "Al40": [5.52, 6.89, 0.17], "Al41": [7.06, 4.31, 7.69], "Al42": [6.58, 2.65, 3.2], "Al43": [0.52, 2.28, 8.1], "O44": [4.55, 5.19, 4.71], "O45": [7.18, 8.22, 4.81], "O46": [6.41, 8.48, 9.95], "O47": [0.77, 9.97, 4.61], "O48": [6.97, 5.53, 6.29], "O49": [1.69, 1.3, 7.05], "O50": [0.57, 3.09, 1.83], "O51": [8.92, 2.34, 10.09], "O52": [8.6, 4.95, 8.4], "O53": [5.81, 9.51, 2.21], "O54": [10.44, 4.52, 3.46], "O55": [5.61, 1.06, 6.58], "O56": [8.2, 3.13, 3.87], "O57": [7.76, 3.13, 6.46], "O58": [5.17, 9.98, 5.28], "O59": [2.89, 7.78, 8.69], "O60": [2.81, 4.63, 2.67], "O61": [3.76, 3.77, 0.11], "O62": [8.71, 7.18, 10.12], "O63": [7.9, 10.87, 6.22], "O64": [0.64, 3.85, 7.33], "O65": [8.39, 4.48, 0.94], "O66": [7.63, 10.67, 0.83], "O67": [3.2, 5.08, 7.87], "O68": [5.5, 3.97, 2.48], "O69": [1.29, 2.3, 9.73], "O70": [0.74, 8.18, -0.24], "O71": [4.92, 7.58, 6.72], "O72": [1.93, 5.6, 5.42], "O73": [5.42, 2.56, 4.56], "O74": [4.33, 7.06, 3.25], "O75": [9.32, 1.2, 2.35], "O76": [6.41, 3.8, 9.38], "O77": [3.05, 9.62, 2.83], "O78": [6.94, 1.99, 1.59], "O79": [3.31, 0.85, 4.36], "O80": [7.06, 1.18, 8.53], "O81": [4.19, 8.06, 0.6], "O82": [9.46, 1.14, 7.66], "O83": [2.98, 3.16, 5.77], "O84": [8.5, 10.0, 3.59], "O85": [2.47, 8.45, 5.41], "O86": [6.21, 6.28, 1.62], "O87": [0.34, 5.85, 1.19], "O88": [2.14, 10.47, 9.74], "O89": [10.05, 7.63, 4.68], "O90": [1.61, 6.89, 3.4], "O91": [10.93, 8.78, 1.91], "O92": [3.58, 1.74, 1.61], "O93": [5.32, 3.91, 7.24], "O94": [10.02, 11.2, 10.48], "O95": [4.12, 2.17, 8.88], "O96": [3.39, 10.0, 7.56], "O97": [0.5, 5.73, 9.14], "O98": [4.87, 10.58, 9.69], "O99": [1.16, 11.48, 2.37], "O100": [6.63, 0.63, 3.67], "O101": [5.1, 6.08, 9.18], "O102": [7.79, 7.94, 7.4], "O103": [0.53, 7.24, 7.24], "O104": [0.4, 9.88, 7.29], "O105": [7.31, 5.49, 3.72], "O106": [0.53, 1.77, 4.43], "O107": [8.49, 9.93, 8.92], "O108": [8.81, 7.24, 2.33], "O109": [9.52, 5.26, 5.68], "Zr110": [4.65, 4.14, 8.92]}}, "gap_in_hse06_ev": 5.28, "gap_in_r2scan_ev": 4.16, "levels": [{"charges": "+1/0", "above_valence_edge_in_hse06_ev": 4.96, "below_conduction_edge_in_hse06_ev": 0.31, "above_valence_edge_in_r2scan_ev": 4.08}, {"charges": "0/−1", "above_valence_edge_in_hse06_ev": 4.35, "below_conduction_edge_in_hse06_ev": 0.93, "above_valence_edge_in_r2scan_ev": 3.54, "notes_on_hse06": ["Here a carrier lies mainly on the film's atoms beyond the defect's first neighbours at charge −1, in a trap that the film has anyway or that the defect made."]}, {"charges": "+1/−1", "above_valence_edge_in_hse06_ev": 4.66, "below_conduction_edge_in_hse06_ev": 0.62, "above_valence_edge_in_r2scan_ev": 3.81, "notes_on_hse06": ["Here a carrier lies mainly on the film's atoms beyond the defect's first neighbours at charge −1, in a trap that the film has anyway or that the defect made."]}], "vertical_levels": [{"from_charge": "0", "to_charge": "+1", "above_valence_edge_in_hse06_ev": 3.68, "below_conduction_edge_in_hse06_ev": 1.59}], "states_in_hse06": [{"charge": "+1", "unpaired_electrons": 0, "lowest_of_the_charges_tried_at_fermi_levels": "below 4.66 eV", "formation_energy_in_r2scan_ev": -2.71, "correction_included_in_hse06_ev": 0.44, "bonds_of_the_added_Zr": "O at 1.99, O at 2.00, O at 2.03, O at 2.12, O at 2.13, O at 2.15 Å", "unpaired_electrons_tried_in_either_method": [0], "starts": {"HSE06": 1, "r²SCAN": 7}, "largest_force_ev_per_angstrom": 0.031, "relaxed_positions_of_atoms_that_moved_over_0.15_angstrom": {"Al18": [3.85, 3.43, 1.98], "Al37": [2.91, 2.18, 10.28], "O61": [3.52, 3.62, 0.26], "O67": [3.23, 5.18, 7.74], "O92": [3.59, 1.61, 1.69], "O95": [4.11, 2.04, 8.99], "O101": [5.01, 6.21, 9.21]}}, {"charge": "0", "unpaired_electrons": 1, "carriers": "on or beside the defect", "formation_energy_in_r2scan_ev": 1.37, "bonds_of_the_added_Zr": "O at 2.05, O at 2.05, O at 2.12, O at 2.17, O at 2.19, O at 2.24 Å", "atoms_with_most_spin": [{"atom": "Zr110", "spin": 0.58}], "unpaired_electrons_tried_in_either_method": [1], "starts": {"HSE06": 1, "r²SCAN": 9}, "largest_force_ev_per_angstrom": 0.037, "relaxed_positions_of_atoms_that_moved_over_0.15_angstrom": {"Al18": [3.84, 3.44, 1.98], "Al19": [4.0, 6.83, 7.89], "Al37": [2.91, 2.2, 10.28], "O61": [3.43, 3.64, 0.29], "O67": [3.17, 5.36, 7.69], "O92": [3.58, 1.62, 1.71], "O95": [4.16, 1.95, 9.11], "O101": [5.04, 6.27, 9.17], "Zr110": [4.46, 4.17, 8.97]}}, {"charge": "−1", "unpaired_electrons": 0, "carriers": "some trapped elsewhere in the film", "lowest_of_the_charges_tried_at_fermi_levels": "above 4.66 eV", "formation_energy_in_r2scan_ev": 4.9, "correction_included_in_hse06_ev": 0.05, "bonds_of_the_added_Zr": "O at 2.00, O at 2.02, O at 2.04, O at 2.13, O at 2.17, O at 2.17 Å", "shortest_new_or_shortened_unbridged_contacts_between_the_films_cations": ["Al20–Al37 at 2.48 Å"], "trapped_pairs": [{"what": "a pair of electrons", "mainly_on": [{"atom": "Al37", "share": 0.31, "from_the_added_atom_angstrom": 2.9, "bonds": "O at 1.79, O at 1.81, O at 1.90, Al at 2.48 Å"}, {"atom": "Al20", "share": 0.28, "from_the_added_atom_angstrom": 5.0, "bonds": "O at 1.76, O at 1.78, O at 1.83, Al at 2.48 Å"}]}], "other_minima": [{"uncorrected_energy_over_this_in_hse06_ev": 1.51, "unpaired_electrons": 0, "carriers": "on or beside the defect"}], "unpaired_electrons_tried_in_either_method": [0, 2], "starts": {"HSE06": 2, "r²SCAN": 12}, "largest_force_ev_per_angstrom": 0.02, "relaxed_positions_of_atoms_that_moved_over_0.15_angstrom": {"Al3": [5.33, 0.85, 8.22], "Al10": [1.91, 10.73, 7.82], "Al13": [2.14, 1.75, 5.46], "Al15": [10.62, 11.28, 3.58], "Al18": [3.93, 3.26, 2.24], "Al20": [3.18, 0.35, 2.04], "Al37": [2.98, 1.79, 10.16], "Al38": [3.93, 9.16, 6.06], "Al39": [4.98, 0.83, 4.79], "O55": [5.69, 0.94, 6.51], "O61": [3.71, 3.19, 0.47], "O73": [5.55, 2.61, 4.72], "O75": [9.41, 1.14, 2.48], "O79": [3.25, 0.49, 5.16], "O84": [8.24, 9.88, 3.5], "O92": [3.98, 1.64, 2.93], "O95": [4.1, 2.0, 8.78], "O99": [1.3, 11.59, 2.35], "O102": [7.67, 7.78, 7.52], "O106": [0.67, 1.89, 4.47], "Zr110": [4.56, 4.05, 9.12]}}]}